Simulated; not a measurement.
{"formula": "Pt2B", "space_group": "Pnnm", "property": "surface energy and work function", "of": {"face": "(1 0 0)", "termination": "half a plane of Pt, with B at 1.05 Å beneath it as cut"}, "method": {"name": "r²SCAN on a slab", "program": "dft", "known_error": "In our r²SCAN tests, work functions were 0.2 eV too low on average and up to 0.7 (37 faces of 16 crystals), and five elements' mean surface energies within 21% of measurement; compounds' are untested."}, "notes": ["The surface stress is rough: in our test on one face of a metal, it went from 0.8 to 1.9 N/m with the mesh and the thickness.", "The cut leaves half of one plane on each side, and a face that ends in a whole plane can have very different values.", "The cut breaks 32.5 Pt–Pt (2.84 to 2.85 Å) and 10.8 Pt–B (2.18 Å) bonds per nm², for the two new faces together.", "The slab is bare and stoichiometric. A learned potential (PET-OMat) chose its cut and starting positions, from which r²SCAN relaxed it. A reconstruction may have been missed, and no other thickness was tried.", "The values leave out spin–orbit coupling."], "values": {"surface_energy_J_per_m2": 1.93, "work_function_eV": 4.65, "tensile_surface_stress_averaged_over_directions_N_per_m": 1.3, "outer_atoms_move_out_from_slab_middle_A": {"Pt": -0.24}}, "structure": {"cell": {"a": 4.25, "b": 5.631, "c": 3.282}, "sites": [["Pt", "4g", 0.2538, 0.3355, 0], ["B", "2a", 0, 0, 0]], "relaxed_in": "r²SCAN", "starting_structure": "a calculated one from the Alexandria database", "slab": {"atoms": 24, "thickness_A": 17.0, "surface_cell": {"a": 3.28, "b": 5.63, "gamma": 90.0}}}, "ground_state": {"method": "r²SCAN", "program": "dft", "energy_above_hull_meV_per_atom": 0, "magnetic_order": "none"}, "notes_on_the_results": {"notes": ["Another cut of this face gives 1.85 J/m²."]}, "run_times": {"this_property": ["The learned potential PET-OMat, first guess at the structure, which DFT may not use (6 atoms): 11 s on 4 vCPUs (AMD EPYC).", "The learned potential PET-OMat, screening and relaxations of candidate slabs, 3 runs (at most 112 atoms): from 42 s (1 face) to 4.0 min (14 faces) on 16 vCPUs, summing to 5.7 min.", "r²SCAN relaxation in a fixed cell, 4 runs (cell with vacuum): from 19 s (18 atoms, 99 k-points, 5 steps) to 51 s (30 atoms, 66 k-points, 6 steps) on 16 vCPUs (AMD EPYC), summing to 2.5 min.", "r²SCAN single point, 8 runs: from 9 s (6 atoms, 2,652 k-points) to 51 s (48 atoms, 81 k-points, cell with vacuum) on 16 vCPUs (AMD EPYC), summing to 3.2 min.", "Together these used 3.1 vCPU-hours.", "These runs were for 4 cuts of its faces together."]}}